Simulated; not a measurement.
{"formula": "LaY3Se4", "space_group": "Pm-3m", "property": "optical response and colour of a metal", "method": {"name": "r²SCAN+rVV10", "program": "dft", "known_error": "In our tests on 21 metals, its reflectance near 633 nm missed the measured one by 4 percentage points in the median, but by 19 to 28 in copper, TiN and AuAl₂, and in an earlier test by 38 in VN."}, "notes": ["The spectrum is that of independent particles, without local fields or spin–orbit coupling. The free electrons' damping isn't calculated, but taken as 0.1 eV. The transitions between bands are smeared by 0.1 eV, and their lifetimes, which would smooth peaks and dips, are left out.", "A reflectance is a flat surface's at normal incidence, and the colour is that of its mirror reflection in daylight. They and ε are means over polarisations. The film is free-standing and has that mean ε, and the sunlight is AM1.5G. The sphere is far smaller than the wavelength, and a value for a range is a mean over photon energy. The dip is the lowest clear local minimum from 390 to 750 nm, and its place is only rough.", "r²SCAN+rVV10 misplaces the f levels of La, so the transitions from or to them are unreliable.", "The lowest plasmon is taken as the first energy at which ε₁ rises through zero with an ε₂ under 2, or under 5 if that zero is sharp. The strongest peak of energy loss can lie far higher."], "values": {"unscreened_plasma_energy_of_free_electrons_eV": 6.01, "lowest_plasmon_eV": 2.73, "interband_onset_eV": null, "width_of_clear_window_above_plasmon_eV": 0.0, "reflectance_percent": {"450 nm": 18, "550 nm": 44, "633 nm": 68, "650 nm": 70}, "permittivity_at_633_nm": {"ε1": -4.3, "ε2": 2.5}, "dip_in_reflectance": {"wavelength_nm": 390, "reflectance_percent": 6}, "interband_ε2": {"0.5 eV": 6.3, "0.75 eV": 2.8, "1 eV": 2.4, "1.25 eV": 2.2, "1.5 eV": 2.0, "2 eV": 2.0, "3 eV": 1.4, "5 eV": 6.2}, "plasmonic_quality_−ε1/ε2_at_633_nm": 1.7, "colour_CIELAB": {"L*": 74, "a*": 8, "b*": 38, "C*": 39}, "sunlight_absorbed_by_an_opaque_piece_percent": 33, "daylight_through_a_10_nm_film_percent": 75, "absorption_of_a_small_sphere_in_water_um2_per_um3": {"400 to 700 nm": 50, "700 to 1350 nm": 7.1}, "mean_interband_ε2_from_800_to_2500_nm": 2.7}, "structure": {"cell": {"a": 5.837}, "sites": [["La", "1a", 0, 0, 0], ["Y", "3c", 0, 0.5, 0.5], ["Se", "1b", 0.5, 0.5, 0.5], ["Se", "3d", 0.5, 0, 0]], "relaxed_in": "r²SCAN+rVV10", "starting_structure": "a calculated one from the Alexandria database"}, "ground_state": {"method": "r²SCAN+rVV10", "program": "dft", "energy_above_hull_meV_per_atom": 42, "magnetic_order": "none"}, "notes_on_the_results": {"notes": ["With the transitions between bands, the lowest plasmon lies at 2.73 eV, where the mean ε₁ rises through zero and ε₂, with the free electrons' part, is 2.0.", "Up to 8 eV, the mean ε₂ of the transitions between bands has a local peak of 9.0 at 6.6 eV. It is already over 1 at 0.3 eV, the lowest energy that is looked at, so no onset is given. It is over 1 at the plasmon, so no clear window, in which it would stay under 1, opens there.", "Between 0.5 and 5 eV, a small sphere of it in water absorbs with its most prominent peak at 2.05 eV, where its cross-section for each volume is 91 μm² per μm³ and ε is −3.4 + 2.4i. The sphere's plasmon needs ε₁ near −3.5 and a small ε₂.", "The remaining notes are on the crystal's structure and ground state.", "Another structure of this formula, one from Alexandria in space group P6_3/mmc, lies 34 meV per atom below the crystal."]}, "run_times": {"this_property": ["r²SCAN+rVV10 single point with independent-particle optics (8 atoms, 500 k-points, 141 bands, k·p interpolation between the k-points): 58 s on 4 vCPUs (Intel Xeon)."]}}